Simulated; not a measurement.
{"formula": "PbCO3", "space_group": "Pnma", "property": "point defect", "of": {"defect": "Li on Pb's site"}, "method": {"name": "HSE06 supercell at one k-point, with the atoms held where r²SCAN left them after a search in PBEsol, and corrected for its size", "program": "VASP 6.6.1, with our DFT code for the band gap and the permittivities, and pydefect 0.10.1 for the correction", "known_error": "Only two deep acceptors' levels were checked, which were 0.06 and 0.13 eV deeper than measured; it binds localised holes less deeply than our study in r²SCAN, by up to 2 eV in the widest gaps."}, "notes": ["Charges from +1 to −1 were calculated, in a supercell of 80 atoms whose images lie 10.5 Å apart. There, at one mean-value k-point, away from Γ, VASP relaxed ten defect structures with PBEsol, and then, with r²SCAN, the best at each charge that the defect held. A relaxation stops, often at its first step in the second functional, once it is predicted to gain under 4 meV more in the first or 8 meV in the second, and that gain is counted. One that runs out of steps may have up to 50 meV left. The size correction (after Kumagai and Oba) uses a static permittivity of 20 to 34 by axis.", "Only the nearest neighbours are listed, so longer bonds may be left out.", "In such a compound of Pb, HSE06's gap may be too wide as well as too narrow, and the levels' depths err with it.", "The remaining notes are on the crystal's structure and ground state.", "The gap in r²SCAN is typically 20 to 30% too narrow, by our tests.", "With spin–orbit coupling a gap in r²SCAN is usually too narrow, so it needn't be nearer the real one than the gap without."], "caution": "Some of these results are doubtful; see the notes after them.", "structure": {"cell": {"a": 6.094, "b": 5.189, "c": 8.529}, "sites": [["Pb", "4c", 0.2459, 0.25, 0.0831], ["C", "4c", 0.0886, 0.25, 0.7397], ["O", "4c", 0.097, 0.25, 0.5888], ["O", "8d", 0.0906, 0.0351, 0.8155]], "relaxed_in": "r²SCAN", "starting_structure": "a calculated one from the Materials Project"}, "values": {"host_band_gap_eV": 4.63, "stable_charges": [0, -1], "further_charges_may_be_stable": true, "transition_levels": [{"charges": "0/-1", "above_valence_band_eV": null, "below_conduction_band_eV": null}]}, "ground_state": {"method": "r²SCAN", "program": "our DFT code", "energy_above_hull_meV_per_atom": 0, "magnetic_order": "none"}, "notes_on_the_results": {"notes": ["VASP then ran HSE06 on two of the defect's structures and on the perfect cell, with the atoms held. Those are the states that were stable in r²SCAN or might become so, and the hybrid hasn't tested any other charge. The valence-band top is the perfect cell's highest level, moved by r²SCAN's step from its k-point to the true top, and the gap of 4.6 eV is HSE06's by our DFT code. These values leave out spin–orbit coupling, which narrows the ground state's gap by 0.27 eV.", "As the Fermi level rises through the gap, the defect's charge goes from 0 to −1. (0/−1) isn't settled: at a charge of 0, the study in r²SCAN, with self-interaction taken out, traps its hole, and the hybrid binds it less than that study does, and by under 0.6 eV if at all, on a structure from that study. It isn't known whether the defect can turn positive.", "Counting from the valence-band top, the study from r²SCAN's energies, in the same gap, has (0/−1) at 1.30 eV. That study's energy at a charge of 0 isn't plain r²SCAN's, whose self-interaction tends to spread a carrier. The trapped hole's energy is taken from its orbital, as calculated in the same structure without that carrier.", "At a charge of −1, it has 4 O at 1.98 to 2.80 Å and 2 C at 2.73 to 2.76 Å, where Pb had 9 O at 2.59 to 2.77 Å and 3 C at 3.09 Å (of which 1 C is now 3.91 Å away and 5 O are now 2.89 to 3.62 Å away), and lies 0.9 Å off the site.", "With self-interaction taken out, the study in r²SCAN traps a hole 1.30 eV from the valence-band top, at a charge of 0. Methods can differ by half an eV or more on such a carrier, even on one structure.", "These further numbers aren't settled. A state at a charge of 0 isn't counted, since a carrier is bound less than in r²SCAN with its self-interaction taken out. If it is counted, then by HSE06's own states, at 0 and −1, (0/−1) lies 0.41 eV above the valence-band top.", "No starting structure put a second hole into the first one's distortion, so a state with two may lie lower than any here, which would deepen its level or add one.", "The remaining notes are on the crystal's structure and ground state.", "The crystal's relaxation began in space group P2_1/c with 20 atoms in the primitive cell, and ended within 0.03 Å of the higher symmetry of space group Pnma."]}, "run_times": {"this_property": ["Our DFT code, r²SCAN single point, 2 runs (20 atoms): 13 s (36 k-points) and 24 s (144 k-points) on 4 vCPUs (AMD EPYC).", "Our DFT code, HSE06 single point with band energies (20 atoms, 24 k-points, bands at 1 k-point): 44 s on 16 vCPUs (AMD EPYC).", "Our DFT code, r²SCAN single point with band energies (20 atoms, 90 k-points, bands at 4 k-points): 19 s on 4 vCPUs (AMD EPYC).", "Our DFT code, r²SCAN DFPT Γ-point phonons, permittivity and Born charges with their ground state (20 atoms, 36 k-points, further k-points of its own for the field's response): 36 s on 16 vCPUs (AMD EPYC).", "pydefect, finite-size charge corrections, 21 runs: 2 to 4 s each on 4 vCPUs, summing to 52 s.", "Its runs, timed or not, include those on the perfect crystal, and the semilocal search for the defect's structures."]}}